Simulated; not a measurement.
{"formula": "FrPd2S3", "space_group": "R-3m", "property": "band gap", "method": {"name": "HSE06, without phonons or spin–orbit coupling, but for the values that name the coupling", "program": "dft", "known_error": "In our tests on nine compounds of Pd, Pt or Ir without moments, none an oxide, fluoride or chloride, HSE06 missed the measured gap by 0.3 eV on average, either way."}, "notes": ["The change that spin–orbit coupling makes to the gap is from HSE06 made self-consistent with it.", "Coordinates of k are in the reciprocal axes of the conventional cell.", "The remaining notes are on the crystal's structure and ground state.", "Nearly all the compounds of Fr from which the hull is built are copies of like elements' compounds, so a missing competing phase is likelier than usual."], "structure": {"cell": {"a": 6.993, "c": 21.618}, "sites": [["Fr", "6c", 0, 0, 0.1956], ["Pd", "3a", 0, 0, 0], ["Pd", "9e", 0.5, 0, 0], ["S", "18h", 0.1631, 0.8369, 0.6101]], "relaxed_in": "r²SCAN+rVV10", "starting_structure": "a guess, made by putting other elements into another crystal's structure, with its cell estimated from like compounds, by learned potentials and a fit to DFT's volumes"}, "values": {"band_gap_eV": 1.81, "gap_type": "indirect, but nearly direct", "valence_top_at": "zone-boundary point k = (0.5, 0, 0.5)", "conduction_bottom_at": "zone-boundary point k = (0, 0.5, 1)", "least_direct_gap_eV": 1.83, "least_direct_gap_at": "zone-boundary point k = (0, 0.5, 1)", "band_gap_with_spin_orbit_eV": 1.78, "gap_type_with_spin_orbit": "direct, or nearly so", "least_direct_gap_with_spin_orbit_eV": 1.78}, "ground_state": {"method": "r²SCAN+rVV10", "program": "dft", "energy_above_hull_meV_per_atom": 4, "band_gap_eV": 1.17, "band_gap_with_spin_orbit_eV": 1.09, "magnetic_order": "none"}, "run_times": {"this_property": ["HSE06 single point with band energies (12 atoms, 4×4×4 k-mesh, bands at 1 k-point): 25 s on 32 vCPUs (Intel Xeon).", "HSE06 single point with band energies (12 atoms, 16 k-points, bands at 1 k-point): 21 s on 16 vCPUs (Intel Xeon).", "HSE06+SOC single point with band energies (12 atoms, 16 k-points, bands at 1 k-point): 3.6 min on 32 vCPUs (Intel Xeon).", "Together these used 2.2 vCPU-hours."]}}